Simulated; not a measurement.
{"formula": "BiNb3Te3", "space_group": "P6_3/m", "property": "optical response and colour of a metal", "method": {"name": "r²SCAN+rVV10", "program": "dft", "known_error": "In our tests on 21 metals, its reflectance near 633 nm missed the measured one by 4 percentage points in the median, but by 19 to 28 in copper, TiN and AuAl₂, and in an earlier test by 38 in VN."}, "notes": ["The spectrum is that of independent particles, without local fields or spin–orbit coupling. The free electrons' damping isn't calculated, but taken as 0.1 eV. The transitions between bands are smeared by 0.1 eV, and their lifetimes, which would smooth peaks and dips, are left out.", "A reflectance is a flat surface's at normal incidence, and the colour is that of its mirror reflection in daylight. They and ε are means over polarisations. The film is free-standing and has that mean ε, and the sunlight is AM1.5G. The sphere is far smaller than the wavelength, and a value for a range is a mean over photon energy. The dip is the lowest clear local minimum from 390 to 750 nm, and its place is only rough.", "The lowest plasmon is taken as the first energy at which ε₁ rises through zero with an ε₂ under 2, or under 5 if that zero is sharp. The strongest peak of energy loss can lie far higher. Over 8 eV ε₁ often grazes zero, so the plasmon can be many eV wide, and another zero could have counted. Its energy hasn't been tested against measurement."], "values": {"unscreened_plasma_energy_of_free_electrons_eV": 1.16, "least_unscreened_plasma_energy_over_polarisations_eV": 0.89, "polarisation_of_plasmon_and_onset": "along c", "lowest_plasmon_eV": 18.29, "interband_onset_eV": null, "reflectance_percent": {"450 nm": 39, "550 nm": 41, "633 nm": 44, "650 nm": 45}, "permittivity_at_633_nm": {"ε1": 7.9, "ε2": 15}, "dip_in_reflectance": {"wavelength_nm": 450, "reflectance_percent": 39}, "interband_ε2": {"0.5 eV": 38, "0.75 eV": 22, "1 eV": 13, "1.25 eV": 11, "1.5 eV": 13, "2 eV": 14, "3 eV": 14, "5 eV": 12}, "colour_CIELAB": {"L*": 70, "a*": 1, "b*": 2, "C*": 2}, "sunlight_absorbed_by_an_opaque_piece_percent": 57, "daylight_through_a_10_nm_film_percent": 31, "width_of_hyperbolic_range_eV": 0.0, "absorption_of_a_small_sphere_in_water_um2_per_um3": {"400 to 700 nm": 11, "700 to 1350 nm": 4.6}, "mean_interband_ε2_from_800_to_2500_nm": 18}, "structure": {"cell": {"a": 10.669, "c": 3.743}, "sites": [["Bi", "2c", "1/3", "2/3", 0.25], ["Nb", "6h", 0.4876, 0.1035, 0.25], ["Te", "6h", 0.3369, 0.2733, 0.25]], "relaxed_in": "r²SCAN+rVV10", "starting_structure": "a guess, made by putting other elements into another crystal's structure, and relaxing or resizing it with learned potentials"}, "ground_state": {"method": "r²SCAN+rVV10", "program": "dft", "energy_above_hull_meV_per_atom": 54, "magnetic_order": "none"}, "notes_on_the_results": {"notes": ["The free electrons' plasma energy is 1.16 eV (0.9 across c and 1.6 along c). The plasmon is given for light polarised along c, where the crystal conducts best. That polarisation's ε₁ first rises through zero at 0.20 eV, but with an ε₂ of 79 that is too damped to count as a plasmon. The lowest zero that is sharp, or has little loss, is the plasmon at 18.29 eV.", "Up to 8 eV, the mean ε₂ of the transitions between bands has local peaks of 18 at 1.8 eV and 15 at 3.2 eV. For light polarised along c, the ε₂ of the transitions between bands is already over 1 at 0.3 eV, the lowest energy that is looked at, so no onset is given. A clear window, in which it stays under 1 just above the plasmon, is looked for only where the plasmon lies under 5 eV.", "At 633 nm, depending on the polarisation, it reflects 43% across c and 46% along c, a contrast of 3 points.", "The absorption of a small sphere of it in water has no strong, clear peak between 0.5 and 5 eV, but rises to 47 μm² per μm³ by 5 eV. The sphere's plasmon needs ε₁ near −3.5 and a small ε₂.", "From 3.58 eV to 4.99 eV, ε₁ is negative for one polarisation and positive for another, and that is the widest of several such stretches. But to count as hyperbolic it has to be larger in size than ε₂ in both, and no such range is 0.05 eV wide. Within that stretch it comes nearest at 4.16 eV, where ε is 5.7 + 12i across c and −5.3 + 11i along c."]}, "run_times": {"this_property": ["r²SCAN+rVV10 single point with independent-particle optics (14 atoms, 192 k-points, 235 bands, k·p interpolation between the k-points): 69 s on 16 vCPUs (Intel Xeon)."]}}